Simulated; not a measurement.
{"formula": "Li3TlTiS4", "space_group": "P-43m", "property": "point defect", "of": {"defect": "Tl vacancy"}, "method": {"name": "r²SCAN+rVV10 supercell at one k-point, searched from several starting structures in PBEsol, corrected for its size, and set against HSE06's band edges", "program": "VASP 6.6.1, with our DFT code for the band edges and the permittivity, and pydefect 0.10.1 for the correction"}, "notes": ["Charges from +1 to −1 were calculated, in a supercell of 54 atoms whose images lie 10.5 Å apart. There, at one mean-value k-point, away from Γ, VASP relaxed seven defect structures with PBEsol, and then, with r²SCAN+rVV10, the best at each charge that the defect held. A relaxation stops, often at its first step in the second functional, once it is predicted to gain under 4 meV more in the first or 8 meV in the second, and that gain is counted. One that runs out of steps may have up to 50 meV left. The size correction (after Kumagai and Oba) uses a static permittivity of 7.6.", "In such a compound of Tl, HSE06's gap may be too wide as well as too narrow, and the levels' depths err with it. The edges' error also passes into the formation energies of charged states, and of those with a shallow or localised carrier.", "The remaining notes are on the crystal's structure and ground state.", "The gap in r²SCAN+rVV10 is typically 20 to 30% too narrow, by our tests."], "caution": "Some of these results are doubtful; see the notes after them.", "values": {"host_band_gap_eV": 3.6, "stable_charges": [-1], "further_charges_may_be_stable": true, "transition_levels": [], "formation_energy_with_fermi_level_at_valence_band_top_eV": {"-1": 2.3}, "formation_energy_with_fermi_level_in_mid_gap_eV": 0.5, "growth_for_these_energies": {"favours_the_defect": "most", "chemical_potentials_from_elements_at_0_K_eV": {"Tl": -0.61}, "in_equilibrium_with": ["the phases into which the crystal would decompose, in its place", "solid Li₂S from the Materials Project", "solid Li₂TiS₃ from Alexandria", "solid Tl₄TiS₄ from the Materials Project", "solid LiTlS₂ (structure by analogy)"]}, "opposite_growth": {"chemical_potentials_from_elements_at_0_K_eV": {"Tl": -0.13}, "in_equilibrium_with": ["the phases into which the crystal would decompose, in its place", "solid Li₂S from the Materials Project", "solid Li₂TiS₃ from Alexandria", "solid Tl₄TiS₄ from the Materials Project", "solid LiTiS₂ from the Materials Project"], "adds_to_formation_energy_eV": 0.48}}, "structure": {"cell": {"a": 6.075}, "sites": [["Li", "3c", 0, 0.5, 0.5], ["Tl", "1a", 0, 0, 0], ["Ti", "1b", 0.5, 0.5, 0.5], ["S", "4e", 0.2869, 0.2869, 0.2869]], "relaxed_in": "r²SCAN+rVV10", "starting_structure": "a calculated one, made by putting other elements into a structure from the Materials Project or the Crystallography Open Database and relaxing it with the learned potential PET-OMat"}, "ground_state": {"method": "r²SCAN+rVV10", "program": "our DFT code", "energy_above_hull_meV_per_atom": 75, "magnetic_order": "none"}, "notes_on_the_results": {"notes": ["Aligned by the mean electrostatic potential, HSE06's valence-band top lies 0.31 eV below r²SCAN+rVV10's, and its conduction-band bottom 0.39 eV above r²SCAN+rVV10's, whose gap is 2.91 eV with the supercell's settings. These values leave out spin–orbit coupling, which narrows the ground state's gap by 0.07 eV. Unless it is said below, a deep level stays put while those edges move, so its depth changes by that edge's shift.", "At a charge of −1, its 4 nearest S (at first 3.02 Å away) move about 0.05 Å inwards. At a charge of +1, its 4 nearest S (at first 3.02 Å away) move by under 0.05 Å on average.", "These energies put the crystal 75 meV per atom above its competing phases of other formulas, so it is taken as level with them, which narrows the chemical potentials' range or fixes them.", "The following capture's numbers are only for information, and aren't settled, since the energy of one of its two charges isn't. At a charge of 0 the defect can capture an electron from the conduction-band bottom, which frees 2.91 eV. The atoms then move, by 3.0 amu^½ Å in mass-weighted distance, and give 0.40 eV to phonons, so the emission peaks at 2.52 eV. Of that relaxation, 0.18 eV is the correction for the cell's size, mostly for the ions' polarisation beyond it. The motion and its forces are only those within the cell. By the forces that set off that motion, the phonons' mean energy is 46 meV, and so the Huang–Rhys factor is 8.7. That makes the band 0.32 eV wide at half its height in the cold, and 0.38 eV at 300 K. The two states' parabolas cross 4.0 eV up, which is the classical barrier to capture without light. Any error in HSE06's gap passes into these energies. This capture is at the level (0/−1), 0.69 eV above the valence-band top and 2.91 eV below the conduction-band bottom. That isn't among the levels above, since the state at a charge of 0 misses being stable by 0.03 eV where it comes nearest. In that state the hole traps itself. 42% of its orbital is on one S, with 36% in all on three more S nearby. The first S's bond to Ti, of 2.23 Å, lengthens by 0.04 Å, and its 3 bonds to Li, of 2.50 Å, lengthen by between 0.07 and 0.21 Å.", "At a charge of +1 at least one starting structure didn't settle, or rearranged the whole cell, and is left out.", "At a charge of +1, but for the move of the valence-band top to HSE06's, holes are bound hardly more deeply than in the perfect crystal, if at all, and may lie on the host. So that charge isn't counted. Whether a charge more positive than −1 is stable isn't known, since that turns on an energy that this method can't give.", "These numbers aren't settled, and are only for information. With the Fermi level at the valence-band top, the formation energy came out at 0.85 eV at a charge of +1 and 1.61 eV at 0. Counted from the valence-band top, the runs put the level (+1/−1) at 0.72 eV.", "With the Fermi level less than 1.30 eV below the conduction-band bottom its energy is below zero, so it would form until it had pushed the Fermi level back. No growth is in equilibrium with so unstable a crystal. Its own atoms' chemical potentials are on average 0.08 eV higher than those that are used, and one element's may be many times that, which would shift the formation energies, but not the levels."], "on_the_method": {"known_error": "This sort of defect wasn't checked systematically, but donors' levels deeper than 0.1 eV were 0.4 eV from measured ones on average, and anion vacancies' 0.6 eV; formation energies were 0.5 eV off for Schottky and Frenkel pairs, nearly all in halides, and a like calculation of neutral oxygen vacancies was 0.8 eV off."}}, "run_times": {"this_property": ["Our DFT code, r²SCAN single point, 2 runs (9 atoms): 7 s (256 k-points) and 8 s (54 k-points) on 4 vCPUs (AMD EPYC).", "Our DFT code, r²SCAN single point with band energies, 3 runs (9 atoms): from 8 s (54 k-points, bands at 19 k-points) to 8 s (5×5×5 k-mesh, bands at 4 k-points) on 4 vCPUs, summing to 24 s.", "Our DFT code, HSE06 single point with band energies, 2 runs (9 atoms, 54 k-points): 23 s (bands at 2 k-points) and 30 s (bands at 1 k-point) on 16 vCPUs (Intel Xeon).", "Our DFT code, r²SCAN DFPT Γ-point phonons, permittivity and Born charges with their ground state (9 atoms, 5×5×5 k-mesh, further k-points of its own for the field's response): 20 s on 16 vCPUs (Intel Xeon).", "pydefect, finite-size charge corrections, 10 runs: 2 to 3 s each on 4 vCPUs (AMD EPYC), summing to 23 s.", "Its runs, timed or not, include those on the perfect crystal, and any on an element, but not those behind its hull of competing phases."]}}